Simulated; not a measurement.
{"formula": "V2Ru", "space_group": "Cmcm", "property": "optical response and colour of a metal", "method": {"name": "r²SCAN", "program": "dft", "known_error": "In our tests on 21 metals, its reflectance near 633 nm missed the measured one by 4 percentage points in the median, but by 19 to 28 in copper, TiN and AuAl₂, and in an earlier test by 38 in VN."}, "notes": ["The spectrum is that of independent particles, without local fields or spin–orbit coupling. The free electrons' damping isn't calculated, but taken as 0.1 eV. The transitions between bands are smeared by 0.1 eV, and their lifetimes, which would smooth peaks and dips, are left out.", "A reflectance is a flat surface's at normal incidence, and the colour is that of its mirror reflection in daylight. They and ε are means over polarisations. The film is free-standing and has that mean ε, and the sunlight is AM1.5G. The sphere is far smaller than the wavelength, and a value for a range is a mean over photon energy.", "The lowest plasmon is taken as the first energy at which ε₁ rises through zero with an ε₂ under 2, or under 5 if that zero is sharp. The strongest peak of energy loss can lie far higher. Over 8 eV ε₁ often grazes zero, so the plasmon can be many eV wide, and another zero could have counted. Its energy hasn't been tested against measurement."], "caution": "The crystal's structure or ground state is in some doubt; see the notes after the results.", "structure": {"cell": {"a": 2.962, "b": 12.651, "c": 4.227}, "sites": [["V", "4c", 0, 0.0865, 0.25], ["V", "4c", 0, 0.7499, 0.25], ["Ru", "4c", 0, 0.4176, 0.25]], "relaxed_in": "r²SCAN", "starting_structure": "a calculated one from the Alexandria database"}, "values": {"unscreened_plasma_energy_of_free_electrons_eV": 5.02, "least_unscreened_plasma_energy_over_polarisations_eV": 4.88, "polarisation_of_plasmon_and_onset": "none, as they are those of the mean ε", "lowest_plasmon_eV": 10.63, "interband_onset_eV": null, "reflectance_percent": {"450 nm": 62, "550 nm": 62, "633 nm": 61, "650 nm": 61}, "permittivity_at_633_nm": {"ε1": 7.3, "ε2": 38}, "interband_ε2": {"0.5 eV": 74, "0.75 eV": 55, "1 eV": 42, "1.25 eV": 39, "1.5 eV": 36, "2 eV": 37, "3 eV": 33, "5 eV": 12}, "colour_CIELAB": {"L*": 83, "a*": 0, "b*": 0, "C*": 1}, "sunlight_absorbed_by_an_opaque_piece_percent": 36, "daylight_through_a_10_nm_film_percent": 10, "width_of_hyperbolic_range_eV": 0.0, "absorption_of_a_small_sphere_in_water_um2_per_um3": {"400 to 700 nm": 7.2, "700 to 1350 nm": 3.4}, "mean_interband_ε2_from_800_to_2500_nm": 47}, "ground_state": {"method": "r²SCAN", "program": "dft", "energy_above_hull_meV_per_atom": 11, "magnetic_order": "none"}, "notes_on_the_results": {"notes": ["The free electrons' plasma energy is 5.02 eV (5.3 along a, 4.9 along b and 4.9 along c). The mean ε₁ first rises through zero at 1.03 eV, but with an ε₂ of 44 that is too damped to count as a plasmon. The lowest zero that is sharp, or has little loss, is the plasmon at 10.63 eV.", "The mean ε₂ of the transitions between bands is already over 1 at 0.3 eV, the lowest energy that is looked at, so no onset is given. A clear window, in which it stays under 1 just above the plasmon, is looked for only where the plasmon lies under 5 eV.", "At 633 nm, depending on the polarisation, it reflects 63% along a, 60% along b and 60% along c, a contrast of 3 points.", "The absorption of a small sphere of it in water has no strong, clear peak between 0.5 and 5 eV, but rises to 33 μm² per μm³ by 5 eV. The sphere's plasmon needs ε₁ near −3.5 and a small ε₂.", "From 0.91 eV to 1.32 eV, ε₁ is negative for one polarisation and positive for another, and that is the widest of several such stretches. But to count as hyperbolic it has to be larger in size than ε₂ in both, and no such range is 0.05 eV wide. Within that stretch it comes nearest at 1.01 eV, where ε is −2.2 + 42i along a, −5.4 + 47i along b and 5.1 + 44i along c.", "The remaining notes are on the crystal's structure and ground state.", "The crystal lies 11 meV per atom above another structure of this formula, one from OQMD in space group I4/mmm."]}, "run_times": {"this_property": ["r²SCAN single point with independent-particle optics (6 atoms, 750 k-points, 100 bands, k·p interpolation between the k-points): 90 s on 4 vCPUs (Intel Xeon)."]}}